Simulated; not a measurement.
{"formula": "Zn2TiO4", "space_group": "C2/m", "property": "spin–orbit splittings at the band edges", "method": {"name": "r²SCAN with spin–orbit coupling", "program": "dft", "known_error": "In our tests on 11 semiconductors with no atom heavier than tellurium, r²SCAN's split-off energies were typically 5% under the measured ones (in Carrier and Wei, arXiv:cond-mat/0403409), while its gaps are usually too narrow, and its spin splittings have had only one test against measurement (Sakano et al., arXiv:1205.3005)."}, "notes": ["The bands, and so the gap, were made self-consistent with spin–orbit coupling, with no atom moved.", "The crystal has an inversion, which with time reversal keeps every level twofold, so no band's spins are split.", "Coordinates of k are in the reciprocal axes of the conventional cell.", "The remaining notes are on the crystal's structure and ground state.", "The gap in r²SCAN is typically 20 to 30% too narrow, by our tests."], "caution": "The crystal's structure or ground state is in some doubt; see the notes after the results.", "values": {"r²SCAN_gap_without_the_coupling_eV": 2.69, "r²SCAN_gap_with_the_coupling_eV": 2.68, "valence_top_at": "Γ", "conduction_bottom_at": "zone-boundary point k = (1, 0, 0)", "valence_spin_splitting_meV": 0, "valence_spin_splitting_coefficient_α_eV_Å": 0, "conduction_spin_splitting_meV": 0, "conduction_spin_splitting_coefficient_α_eV_Å": 0}, "measured": ["Measured on Zn2TiO4 (cubic inverse spinel, Fd-3m): optical gap 3.44 eV (direct Tauc plot, phase assigned within multiphase powder, diffuse reflectance Tauc plot).", "Measured on Zn2TiO4 (cubic inverse spinel, Fd-3m): optical gap 3.56 eV (direct Tauc plot, phase assigned within multiphase powder, diffuse reflectance Tauc plot)."], "structure": {"cell": {"a": 10.548, "b": 3.067, "c": 5.178, "beta": 109.96}, "sites": [["Zn", "4i", 0.3303, 0, 0.3796], ["Ti", "2a", 0, 0, 0], ["O", "4i", 0.1348, 0, 0.3698], ["O", "4i", 0.4053, 0, 0.0986]], "relaxed_in": "r²SCAN", "starting_structure": "a calculated one from the Alexandria database"}, "ground_state": {"method": "r²SCAN", "program": "dft", "energy_above_hull_meV_per_atom": 72, "magnetic_order": "none"}, "notes_on_the_results": {"notes": ["Without the coupling, the valence edge at Γ has three levels within 101 meV. With it, the second pair of levels there lies 70 meV lower than the first, and the third 101 meV lower. The closest fit to one threefold level has a split-off energy of 6.3 meV. That doesn't count as a value, since unrelated levels can fit so small an energy by chance.", "Without the coupling, the conduction edge isn't a threefold level that lies clear of the other bands, so it gets no split-off energy.", "The remaining notes are on the crystal's structure and ground state.", "Another structure of this formula, a measured one (COD 1544334) in space group P4_322, lies 60 meV per atom below the crystal."]}, "run_times": {"this_property": ["r²SCAN+SOC single point with band energies (7 atoms, 135 k-points, with a search for the band edges over many further k-points): 6 s on 16 vCPUs (AMD EPYC)."]}}